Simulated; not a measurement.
{"formula": "Pd3AuTe8", "space_group": "C2/m", "property": "optical response and colour of a metal", "method": {"name": "r²SCAN+rVV10", "program": "dft", "known_error": "In our tests on 21 metals, its reflectance near 633 nm missed the measured one by 4 percentage points in the median, but by 19 to 28 in copper, TiN and AuAl₂, and in an earlier test by 38 in VN."}, "notes": ["The spectrum is that of independent particles, without local fields or spin–orbit coupling. The free electrons' damping isn't calculated, but taken as 0.1 eV. The transitions between bands are smeared by 0.1 eV, and their lifetimes, which would smooth peaks and dips, are left out.", "A reflectance is a flat surface's at normal incidence, and the colour is that of its mirror reflection in daylight. They and ε are means over polarisations. The film is free-standing and has that mean ε, and the sunlight is AM1.5G. The sphere is far smaller than the wavelength, and a value for a range is a mean over photon energy.", "The lowest plasmon is taken as the first energy at which ε₁ rises through zero with an ε₂ under 2, or under 5 if that zero is sharp. The strongest peak of energy loss can lie far higher. Over 8 eV ε₁ often grazes zero, so the plasmon can be many eV wide, and another zero could have counted. Its energy hasn't been tested against measurement."], "structure": {"cell": {"a": 10.281, "b": 8.159, "c": 8.75, "beta": 125.83}, "sites": [["Pd", "2a", 0, 0, 0], ["Pd", "4f", 0.25, 0.25, 0.5], ["Au", "2b", 0, 0.5, 0], ["Te", "4i", 0.0343, 0, 0.3356], ["Te", "4i", 0.4672, 0, 0.6497], ["Te", "8j", 0.2191, 0.2447, 0.1699]], "relaxed_in": "r²SCAN+rVV10", "starting_structure": "a calculated one from the Alexandria database"}, "values": {"unscreened_plasma_energy_of_free_electrons_eV": 5.15, "least_unscreened_plasma_energy_over_polarisations_eV": 4.9, "polarisation_of_plasmon_and_onset": "none, as they are those of the mean ε", "lowest_plasmon_eV": 17.79, "interband_onset_eV": null, "reflectance_percent": {"450 nm": 75, "550 nm": 80, "633 nm": 81, "650 nm": 81}, "permittivity_at_633_nm": {"ε1": -26, "ε2": 19}, "interband_ε2": {"0.5 eV": 101, "0.75 eV": 65, "1 eV": 54, "1.25 eV": 52, "1.5 eV": 44, "2 eV": 17, "3 eV": 5.8, "5 eV": 3.9}, "plasmonic_quality_−ε1/ε2_at_633_nm": 1.4, "colour_CIELAB": {"L*": 92, "a*": -1, "b*": 4, "C*": 4}, "sunlight_absorbed_by_an_opaque_piece_percent": 22, "daylight_through_a_10_nm_film_percent": 22, "width_of_hyperbolic_range_eV": 0.0, "absorption_of_a_small_sphere_in_water_um2_per_um3": {"400 to 700 nm": 14, "700 to 1350 nm": 2.4}, "mean_interband_ε2_from_800_to_2500_nm": 59}, "ground_state": {"method": "r²SCAN+rVV10", "program": "dft", "energy_above_hull_meV_per_atom": 7, "magnetic_order": "none"}, "notes_on_the_results": {"notes": ["The free electrons' plasma energy is 5.15 eV (5.3 at 48° from b, 5.2 at 44° from c and 4.9 at 19° from a). The mean ε₁ first rises through zero at 5.56 eV, but with an ε₂ of 3.7 that is too damped to count as a plasmon. With such a loss a zero counts only if its width is under a fifth of its energy, and this one's width is 4.80 eV. The lowest zero that is sharp, or has little loss, is the plasmon at 17.79 eV.", "Up to 8 eV, the mean ε₂ of the transitions between bands has a local peak of 4.9 at 7.1 eV. It is already over 1 at 0.3 eV, the lowest energy that is looked at, so no onset is given. A clear window, in which it stays under 1 just above the plasmon, is looked for only where the plasmon lies under 5 eV.", "At 633 nm, depending on the polarisation, the reflectance runs from 79 to 82%, a contrast of 3 points.", "Between 0.5 and 5 eV, a small sphere of it in water absorbs with its most prominent peak at 4.37 eV, where its cross-section for each volume is 107 μm² per μm³ and ε is −3.3 + 3.7i for the polarisation that absorbs most. The sphere's plasmon needs ε₁ near −3.5 and a small ε₂.", "From 5.34 eV to 7.02 eV, ε₁ is negative for one polarisation and positive for another, and that is the widest of several such stretches. But to count as hyperbolic it has to be larger in size than ε₂ in both, and no such range is 0.05 eV wide. Within that stretch it comes nearest at 5.64 eV, where ε is −0.87 + 3.4i along a and 0.70 + 3.9i nearly perpendicular to the ab plane.", "The remaining notes are on the crystal's structure and ground state.", "The crystal's relaxation began in space group P-1 with 12 atoms in the primitive cell, and ended within 0.03 Å of the higher symmetry of space group C2/m."]}, "run_times": {"this_property": ["r²SCAN+rVV10 single point with independent-particle optics (12 atoms, 245 k-points, 201 bands, k·p interpolation between the k-points): 3.4 min on 16 vCPUs (Intel Xeon)."]}}